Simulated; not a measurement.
{"formula": "ThOs4As12", "space_group": "Im-3", "property": "relaxed structure and formation energy", "method": {"name": "r²SCAN", "program": "our DFT code", "known_error": "On compounds other than oxides and halides in our tests, it missed measured formation enthalpies by 0.06 eV per atom and volumes by 1.6% on average. Its competing phases and elements may have used any of our builds. Put on one zero, their energies agreed within 0.13 meV per atom in nine of ten, but about one magnetic run in fifty ended in another state."}, "notes": ["A learned potential took the relaxation's first steps, and DFT finished it. No distortion of lower symmetry was looked for, except any that an order of spins or orbitals brings, so the crystal may be unstable against one.", "The values with spin–orbit coupling rest on a further run, with no atom moved. All the others leave it out. In our tests on ThN and ThTe, the coupling raised the formation energy by 0.01 eV per atom in our DFT code, but by 0.06 and 0.03 in VASP.", "The hull is built from a list of measured and predicted phases of these elements, in the same method. Most of those were relaxed by a learned potential and then loosely by DFT, which in a few left the potential's cell as it was.", "In our tests the cohesive energies of 22 transition metals missed by 0.4 eV per atom on average, and a compound carries its elements' errors in proportion.", "In our tests the cohesive energies of Th to Cm missed by up to 1 eV per atom.", "The formation energy is relative to fcc Th, hcp Os and black As (not its usual form).", "Our list of phases has no other structure of this formula, so none was compared.", "Thorium has no stable isotope, so this crystal is radioactive."], "caution": "Some of these results are doubtful; see the notes after them.", "values": {"formation_energy_eV_per_atom": -0.443, "energy_above_hull_meV_per_atom": 0, "cohesive_energy_eV_per_atom": 4.73, "band_gap_eV": 0.58, "gap_is_direct": false, "least_direct_gap_eV": 0.79, "density_g_per_cm3": 10.02, "volume_Å3_per_atom": 18.45, "magnetic_order": "none", "formation_energy_with_spin_orbit_eV_per_atom": -0.431, "band_gap_with_spin_orbit_eV": 0.53, "least_direct_gap_with_spin_orbit_eV": 0.6, "dimensions_of_bonding": 3, "is_polar": false, "nearest_neighbours_Å": {"Os–As": 2.45, "Th–As": 3.23}, "neighbours": {"Th": "12 As at 3.23 Å [distorted ThAs₁₂ icosahedron]", "Os": "6 As at 2.45 Å [OsAs₆ octahedron, angles 84 to 96°]", "As": "2 Os at 2.45 Å, 2 As at 2.55 and 2.62 Å and 1 Th at 3.23 Å"}, "shortest_distances_of_other_pairs_Å": {"Th–Os": 3.71}, "lowest_mixture_of_other_formulas": [{"formula": "OsAs2", "space_group": "Pnnm", "share_of_atoms": 0.706, "formation_energy_eV_per_atom": -0.282, "structure_is_from": "the Materials Project"}, {"formula": "ThAs2", "space_group": "Pnma", "share_of_atoms": 0.176, "formation_energy_eV_per_atom": -1.222, "structure_is_by_analogy": true}, {"formula": "As", "share_of_atoms": 0.118}], "energy_above_that_mixture_meV_per_atom": -28}, "structure": {"cell": {"a": 8.56}, "sites": [["Th", "2a", 0, 0, 0], ["Os", "8c", 0.25, 0.25, 0.25], ["As", "24g", 0, 0.1487, 0.347]], "relaxed_in": "r²SCAN", "before_relaxation": {"source": "a calculated one from the Materials Project", "space_group": "Im-3", "cell": {"a": 8.562}, "sites": [["Th", "2a", 0, 0, 0], ["Os", "8c", 0.25, 0.25, 0.25], ["As", "24g", 0, 0.1489, 0.3468]]}}, "notes_on_the_results": {"notes": ["With a gap as narrow as this crystal's, r²SCAN can put the wrong valley lowest, as it does in Ge.", "Through its 12 As, Th shares faces with 8 Os. Through its 6 As, Os shares faces with 2 Th, and corners with 6 Os (Os–As–Os 121°).", "The relaxed crystal is itself among the listed phases, one from the Materials Project, and the Materials Project or the COD lists a sample in its space group.", "No moments survive from a start with parallel spins.", "The band gap is indirect, from Γ to N. The least direct gap lies at Γ.", "At its size, the gap in r²SCAN is typically 20 to 40% too narrow, by our tests, and can be under half the real one."]}, "run_times": {"relaxation_and_ground_state": ["Our DFT code, r²SCAN single point, 4 runs (17 atoms): from 12 s (32 k-points) to 18 s (6×6×6 k-mesh) on 4 vCPUs (AMD EPYC), summing to 56 s.", "Our DFT code, r²SCAN relaxation (17 atoms, 4×4×4 k-mesh, 5 steps): 16 s on 4 vCPUs (AMD EPYC).", "Our DFT code, r²SCAN single point with band energies (17 atoms, 5×5×5 k-mesh, bands at 36 k-points): 12 s on 16 vCPUs (AMD EPYC).", "Our DFT code, r²SCAN single point with band energies (17 atoms, 5×5×5 k-mesh, bands at 9 k-points): 15 s on 4 vCPUs (AMD EPYC).", "Our DFT code, r²SCAN+SOC single point with band energies (17 atoms, 32 k-points, bands at 9 k-points): 20 s on 16 vCPUs (AMD EPYC).", "Together these used 14 vCPU-minutes."]}}